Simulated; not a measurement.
{"formula": "Nb2C", "space_group": "Pnma", "property": "Seebeck coefficient against doping and temperature", "of": {"carriers": "holes"}, "method": {"name": "Boltzmann equation at a constant relaxation time, on r²SCAN's bands with spin–orbit coupling", "program": "The DFT code and BoltzTraP2 26.3.1", "known_error": "In our tests on six undoped semimetals at 300 K, it had the wrong sign in four, and missed the measured coefficients by 9 to 177 μV/K. In later tests with the DFT code on ScAs and WSi₂, whose bands overlap by over 1 eV, it had the right signs, and missed their small coefficients by up to 7 μV/K. Our only test on a doped crystal whose bands overlap by over 0.1 eV in r²SCAN was Cu₃SbSe₄, which is really a semiconductor, and there it missed measured coefficients by up to 340 μV/K. Our checks add no k-points between the lines that a note describes, so a value can occasionally be off by several times what they show, above all where many bands cross near an edge, as in a supercell."}, "notes": ["Each mass is that of one parabolic band with as many holes and the same conductivity or Seebeck coefficient. Those are of the holes alone, and count the undoped crystal's own among them.", "The values without an axis are for grains of all orientations side by side.", "While one sign of carrier conducts, the coefficient depends on how the relaxation time changes with energy, and not on its length. The second set of values has scattering in proportion to the density of states, which in doped crystals missed measurements by more, nearly always falling short, and sometimes had the wrong sign. Among undoped semimetals it had the measured sign in CoSi, NbP, NbAs, TaAs and ScAs, but on r²SCAN's bands not in Fe₂VAl.", "Doping only moves the Fermi level in the static crystal's bands, which is crude at 10²¹ per cm³. Phonon drag and polarons are left out, and whether the crystal can be so doped or so heated isn't calculated."], "caution": "Some of these results are doubtful; see the notes after them.", "structure": {"cell": {"a": 10.973, "b": 3.093, "c": 4.976}, "sites": [["Nb", "4c", 0.0461, 0.25, 0.246], ["Nb", "4c", 0.2033, 0.25, 0.7348], ["C", "4c", 0.3757, 0.25, 0.4902]], "relaxed_in": "r²SCAN", "starting_structure": "a calculated one from the Materials Project"}, "values": {"net_doping_per_cm3": [1e+18, 1e+19, 1e+20, 1e+21], "seebeck_coefficient_microvolt_per_K": {"300 K": [-28, -28, -28, -23], "600 K": [-44, -44, -43, -29], "900 K": [-48, -48, -47, -33]}, "seebeck_coefficient_with_scattering_by_density_of_states_microvolt_per_K": {"300 K": [-32, -32, -33, -38], "600 K": [-51, -52, -53, -60], "900 K": [-57, -57, -58, -67]}, "seebeck_coefficient_by_axis_microvolt_per_K": {"a": {"300 K": [-30, -30, -30, -31], "600 K": [-50, -50, -50, -44], "900 K": [-59, -59, -59, -51]}, "b": {"300 K": [-26, -26, -23, 5], "600 K": [-33, -33, -31, -1], "900 K": [-33, -33, -31, -9]}, "c": {"300 K": [-28, -28, -29, -38], "600 K": [-47, -47, -47, -40], "900 K": [-51, -51, -50, -40]}}, "conductivity_over_relaxation_time_1e18_per_ohm_m_s": {"300 K": [94, 94, 91, 73], "600 K": [100, 100, 99, 85], "900 K": [110, 110, 110, 100]}, "conductivity_over_relaxation_time_by_axis_1e18_per_ohm_m_s": {"a": {"300 K": [82, 82, 80, 62], "600 K": [87, 87, 85, 70], "900 K": [95, 95, 94, 82]}, "b": {"300 K": [78, 78, 76, 70], "600 K": [90, 90, 89, 83], "900 K": [110, 100, 100, 98]}, "c": {"300 K": [120, 120, 120, 88], "600 K": [130, 130, 120, 100], "900 K": [140, 140, 140, 120]}}, "undoped_seebeck_coefficient_microvolt_per_K": {"300 K": -28, "600 K": -44, "900 K": -48}, "undoped_seebeck_coefficient_with_scattering_by_density_of_states_microvolt_per_K": {"300 K": -32, "600 K": -51, "900 K": -57}, "undoped_seebeck_coefficient_by_axis_microvolt_per_K": {"a": {"300 K": -30, "600 K": -50, "900 K": -59}, "b": {"300 K": -26, "600 K": -33, "900 K": -33}, "c": {"300 K": -28, "600 K": -47, "900 K": -51}}, "undoped_conductivity_over_relaxation_time_1e18_per_ohm_m_s": {"300 K": 94, "600 K": 100, "900 K": 110}, "undoped_conductivity_over_relaxation_time_by_axis_1e18_per_ohm_m_s": {"a": {"300 K": 82, "600 K": 87, "900 K": 95}, "b": {"300 K": 78, "600 K": 90, "900 K": 110}, "c": {"300 K": 120, "600 K": 130, "900 K": 140}}, "undoped_carriers_of_each_sign_per_cm3": {"300 K": 7.8e+20, "600 K": 9.4e+20, "900 K": 1.2e+21}, "fermi_level_below_the_valence_band_top_eV": {"300 K": [0.51, 0.51, 0.51, 0.57], "600 K": [0.5, 0.5, 0.51, 0.56], "900 K": [0.49, 0.49, 0.5, 0.55]}, "conductivity_mass_in_electron_masses": {"300 K": [0.87, 0.87, 0.87, 0.95], "600 K": [0.93, 0.93, 0.94, 1.1], "900 K": [1.1, 1.1, 1.1, 1.2]}, "seebeck_mass_in_electron_masses": {"300 K": [1.3, 1.3, 1.3, 1.7], "600 K": [1.4, 1.4, 1.4, 1.9], "900 K": [1.6, 1.6, 1.7, 2.0]}, "overlap_of_these_bands_eV": 0.67}, "ground_state": {"method": "r²SCAN", "program": "dft", "energy_above_hull_meV_per_atom": 0, "magnetic_order": "none"}, "notes_on_the_results": {"notes": ["The undoped crystal's own electrons and holes change the coefficient by 10 μV/K or more up to 10²¹ per cm³ at 300 K, up to 10²¹ at 600 K and up to 10²¹ at 900 K, and the second set's often at heavier doping and lower temperature too. Those values, of which some even have their sign reversed, hang on the overlap, and on giving electrons and holes the same relaxation time. r²SCAN can close a real gap.", "The bands have an overlap of 0.67 eV, against an overlap of 0.71 eV without spin–orbit coupling. A narrow gap or an overlap can change much with the method, and these results with it.", "Within 0.3 eV of their top, the valence bands have maxima at Γ (one valley).", "The sums count the calculated bands' states within 1.2 eV of the band edges, with BoltzTraP2's limit on the Fermi function's argument (fd._FD_XMAX) set to 60. For the second set, our script finds the mean squared velocity at each energy in bins of 0.005 meV, on up to eight randomly shifted k-meshes.", "BoltzTraP2 interpolated the bands from 2,215 k-points that symmetry leaves distinct, and misses further points in and around the overlap by about 6 meV. The crystal's lattice planes lie up to 11.0 Å apart, so each k-point near a band edge was put on a line of 12 across the zone, at right angles to those planes. As a check, the sums were repeated with lines of half as many, and with a Fourier series that is smoother from one line to the next, and on a coarser mesh of the interpolated bands, each time with other random shifts. That changes the given tables of Seebeck coefficients and conductivities by 3% or less, with a coefficient's size taken as at least 86 μV/K and at most 500.", "If the real crystal has a gap, even HSE06 may leave it too narrow or closed, since the structure was relaxed without one, which can move the bonds that set it.", "The undoped values hang on the overlap, and the coefficient above all on the assumption that electrons and holes have the same relaxation time.", "No doping that was calculated gives the coefficient the carriers' own sign, so they have no power factor."]}, "run_times": {"this_property": ["r²SCAN+SOC single point with band energies, 10 runs (12 atoms, 324 k-points): from 27 s (bands at 56 k-points) to 3.4 min (bands at 236 k-points) on 16 vCPUs, summing to 12 min.", "BoltzTraP2, band interpolation and Boltzmann transport, 4 runs (12 atoms, 16 bands): from 86 s to 2.9 min (both of those: 2,215 irreducible k-points) on 4 vCPUs, summing to 8.3 min.", "BoltzTraP2, band interpolation and search for valleys (12 atoms, 16 bands, 809 irreducible k-points): 25 s on 4 vCPUs (Intel Xeon).", "Together these used 3.8 vCPU-hours."]}}